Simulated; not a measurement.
{"formula": "Sr2EuCu2NbO8", "space_group": "I4/mcm", "property": "Mössbauer parameters", "of": {"nucleus": "151Eu"}, "method": {"name": "r²SCAN", "program": "dft", "known_error": "In our tests its isomer shifts missed 26 measured ones by 1.3 mm/s on average, of a range of 14."}, "notes": ["The parameters are for atoms at rest. Velocities are for the γ ray of 21.54 keV. They are calculated without the U, on the structure and in the magnetic order that r²SCAN+U gave. The coupling is eQVzz, for the ground level's tabulated quadrupole moment Q of +903 mb (Stone, IAEA, INDC(NDS)-0833, 2021).", "The isomer shift is against EuF₃, from the density at the nucleus by a straight line that is fitted to the measured shifts of 26 sites. It spreads the shifts of Eu(II) about half as widely again as they are measured. For Eu(III) it has held only in oxides and a fluoride. Beside Cl and Br, r²SCAN left that ion partly divalent, and its shift 4 mm/s too low. We haven't compared this nucleus's calculated couplings with measured ones.", "Spin–orbit coupling is left out, which can move the gradients at and beside Eu. In our tests it moved some heavy elements' by next to nothing, and Bi's in Bi₂Se₃ by over half.", "The gradients are those of the magnetic state, whose order, uneven filling of the orbitals or slight distortion can give a site a gradient or an asymmetry that the structure's symmetry forbids.", "The remaining notes are on the crystal's structure and ground state.", "r²SCAN puts Eu's filled 4f levels too high, which narrows the gap of a compound of divalent Eu or closes it, and its volume can be 5% too small. It also binds trivalent Eu too weakly, by about 0.6 eV for each Eu atom beyond its usual error, in our test against measurement.", "Beside the open 4f shell of trivalent Ce, Eu or Yb, the gap in r²SCAN+U usually opens at the 4f levels, and was 4 to 8 times too narrow in our tests on five oxides.", "r²SCAN+U can choose the wrong magnetic order, or give one to a crystal that really has none."], "caution": "The crystal's structure or ground state is in some doubt; see the notes after the results.", "values": {"sites": {"Eu": {"isomer_shift_mm_per_s": 0.4, "quadrupole_coupling_mm_per_s": null}}}, "structure": {"cell": {"a": 5.472, "c": 23.33}, "sites": [["Sr", "8g", 0, 0.5, 0.0999], ["Eu", "4b", 0, 0.5, 0.25], ["Cu", "8f", 0, 0, 0.179], ["Nb", "4c", 0, 0, 0], ["O", "8f", 0, 0, 0.0835], ["O", "8h", 0.184, 0.684, 0], ["O", "16l", 0.2484, 0.7484, 0.3141]], "relaxed_in": "r²SCAN+U (U = 3 eV on Cu)", "starting_structure": "a calculated one from the Materials Project"}, "ground_state": {"method": "r²SCAN+U", "program": "dft", "energy_above_hull_meV_per_atom": 0, "magnetic_order": "antiferromagnetic"}, "notes_on_the_results": {"notes": ["At Eu the calculation gives a quadrupole coupling eQVzz of −7.56 mm/s, from Vzz = −6.02 along c and η = 0, with Vzz in 10²¹ V/m².", "No quadrupole coupling is given as a value, since the f shell isn't half full, and this calculation can't be relied on for which of its orbitals are filled.", "No hyperfine field is given, since in our tests at Eu and Gd its contact part was 3 to 8 times the whole measured field.", "The remaining notes are on the crystal's structure and ground state.", "Its Eu has a moment of about 6 μB, which marks it as trivalent, or nearly so. The real trivalent ion has no moment in its ground state, since its orbital moment, which is left out here, cancels its spin. r²SCAN+U also puts its one empty majority-spin 4f level at or just above the Fermi level, which closes any real gap or makes it far too narrow.", "The electrons with a U may settle in several states, and this is the lowest that a search found in this cell."]}, "run_times": {"this_property": ["r²SCAN single point (28 atoms, 25 k-points, spin-polarised): 94 s on 4 vCPUs (AMD EPYC).", "r²SCAN single point (28 atoms, 147 k-points, spin-polarised): 1.8 min on 16 vCPUs (AMD EPYC).", "r²SCAN single point with electric field gradients (28 atoms, 147 k-points, spin-polarised): 87 s on 16 vCPUs (AMD EPYC).", "Together these used 57 vCPU-minutes."]}}